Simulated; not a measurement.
{"formula": "WMo2Te6", "space_group": "P3m1", "property": "Seebeck coefficient against doping and temperature", "of": {"carriers": "holes"}, "method": {"name": "Boltzmann equation at a constant relaxation time, on HSE06's bands with spin–orbit coupling, as our own script fitted them to its levels and r²SCAN's", "program": "The DFT code and BoltzTraP2 26.3.1", "known_error": "In our tests on 16 doped crystals with gaps under 1 eV in r²SCAN, it missed 66 measured coefficients by 20 μV/K in the median, and nine in ten by under 70. Our checks add no k-points between the lines that a note describes, so a value can occasionally be off by several times what they show, above all where many bands cross near an edge, as in a supercell."}, "notes": ["Each mass is that of one parabolic band with as many holes and the same conductivity or Seebeck coefficient. Those are of the holes alone, and count the undoped crystal's own among them.", "While one sign of carrier conducts, the coefficient depends on how the relaxation time changes with energy, and not on its length. The second set of values has scattering in proportion to the density of states, which in doped crystals missed measurements by more, nearly always falling short, and sometimes had the wrong sign.", "Doping only moves the Fermi level in the static crystal's bands, which is crude at 10²¹ per cm³. Phonon drag and polarons are left out, and whether the crystal can be so doped or so heated isn't calculated.", "The remaining notes are on the crystal's structure and ground state.", "Without spin–orbit coupling, a narrow gap in r²SCAN+rVV10 of a compound of Sb, Te, Hg or Tl can be too wide as well as too narrow.", "With spin–orbit coupling a gap in r²SCAN+rVV10 is usually too narrow, so it needn't be nearer the real one than the gap without."], "caution": "Some of these results are doubtful; see the notes after them.", "structure": {"cell": {"a": 3.54, "c": 22.029}, "sites": [["W", "1a", 0, 0, 0], ["Mo", "1a", 0, 0, 0.3557], ["Mo", "1b", "1/3", "2/3", 0.6777], ["Te", "1a", 0, 0, 0.5962], ["Te", "1a", 0, 0, 0.7592], ["Te", "1b", "1/3", "2/3", 0.0816], ["Te", "1b", "1/3", "2/3", 0.2743], ["Te", "1b", "1/3", "2/3", 0.4372], ["Te", "1b", "1/3", "2/3", 0.9183]], "relaxed_in": "r²SCAN+rVV10", "starting_structure": "a calculated one from the Alexandria database"}, "values": {"net_doping_per_cm3": [1e+18, 1e+19, 1e+20, 1e+21], "seebeck_coefficient_microvolt_per_K": {"300 K": [390, 193, 37, 41], "600 K": [455, 258, 86, 78], "900 K": [327, 315, 149, 109]}, "seebeck_coefficient_with_scattering_by_density_of_states_microvolt_per_K": {"300 K": [377, 180, 16, 3], "600 K": [431, 232, 41, -30], "900 K": [434, 268, 75, -39]}, "seebeck_coefficient_by_axis_microvolt_per_K": {"a": {"300 K": [390, 193, 37, 40], "600 K": [455, 258, 86, 77], "900 K": [344, 315, 148, 109]}, "c": {"300 K": [null, null, null, null], "600 K": [null, null, null, null], "900 K": [-738, null, null, null]}}, "conductivity_over_relaxation_time_1e18_per_ohm_m_s": {"300 K": [0.064, 0.62, 4.4, 19], "600 K": [0.054, 0.52, 4.0, 18], "900 K": [0.062, 0.42, 3.4, 17]}, "conductivity_over_relaxation_time_by_axis_1e18_per_ohm_m_s": {"a": {"300 K": [0.095, 0.92, 6.6, 28], "600 K": [0.081, 0.78, 5.9, 26], "900 K": [0.091, 0.63, 5.0, 25]}, "c": {"300 K": [null, null, null, null], "600 K": [null, null, null, null], "900 K": [0.0029, null, null, null]}}, "undoped_seebeck_coefficient_microvolt_per_K": {"600 K": 63, "900 K": 10}, "undoped_seebeck_coefficient_with_scattering_by_density_of_states_microvolt_per_K": {"600 K": 674, "900 K": 451}, "undoped_seebeck_coefficient_by_axis_microvolt_per_K": {"a": {"600 K": 125, "900 K": 49}, "c": {"600 K": -969, "900 K": -746}}, "undoped_conductivity_over_relaxation_time_1e18_per_ohm_m_s": {"600 K": 0.0015, "900 K": 0.042}, "undoped_conductivity_over_relaxation_time_by_axis_1e18_per_ohm_m_s": {"a": {"600 K": 0.0022, "900 K": 0.059}, "c": {"600 K": 0.00026, "900 K": 0.0061}}, "undoped_carriers_of_each_sign_per_cm3": {"600 K": 1.7e+16, "900 K": 5.7e+17}, "fermi_level_below_the_valence_band_top_eV": {"300 K": [-0.06, 0.0, 0.16, 0.46], "600 K": [-0.17, -0.05, 0.14, 0.44], "900 K": [-0.29, -0.12, 0.1, 0.41]}, "conductivity_mass_in_electron_masses": {"300 K": [0.44, 0.46, 0.64, 1.5], "600 K": [0.52, 0.54, 0.71, 1.6], "900 K": [0.65, 0.67, 0.84, 1.7]}, "seebeck_mass_in_electron_masses": {"300 K": [0.45, 0.42, 0.27, 1.4], "600 K": [0.37, 0.36, 0.33, 1.4], "900 K": [0.39, 0.39, 0.43, 1.3]}, "highest_power_factor_over_relaxation_time_1e10_W_per_m_K2_s": {"300 K": 3.4, "600 K": 11, "900 K": 20}, "doping_at_that_power_factor_per_cm3": {"300 K": 7e+20, "600 K": 1e+21, "900 K": 1e+21}, "seebeck_coefficient_at_that_power_factor_microvolt_per_K": {"300 K": 49, "600 K": 78, "900 K": 109}, "with_a_coefficient_of_at_least_100_microvolt_per_K": {"highest_power_factor_over_relaxation_time_1e10_W_per_m_K2_s": {"300 K": 2.3, "600 K": 4.2}, "doping_at_that_power_factor_per_cm3": {"300 K": 1e+19, "600 K": 3e+19}, "seebeck_coefficient_at_that_power_factor_microvolt_per_K": {"300 K": 174, "600 K": 175}}, "gap_of_these_bands_eV": 0.87}, "ground_state": {"method": "r²SCAN+rVV10", "program": "dft", "energy_above_hull_meV_per_atom": 22, "magnetic_order": "none"}, "notes_on_the_results": {"notes": ["The bands are r²SCAN's, corrected by a fit to HSE06's own levels at 35 k-points. Near the edges the fit misses a point that is left out of it by about 7 meV, on average.", "The bands have a gap of 0.87 eV, against a gap of 0.68 eV in r²SCAN with spin–orbit coupling. HSE06 was made self-consistent on a thin k-mesh, which can widen a narrow gap by about 0.05 eV.", "The sums count the calculated bands' states within 1.2 eV of the band edges, with BoltzTraP2's limit on the Fermi function's argument (fd._FD_XMAX) set to 60. For the second set, our script finds the mean squared velocity at each energy in bins of 0.005 meV, on up to eight randomly shifted k-meshes.", "BoltzTraP2 interpolated the bands from 844 k-points that symmetry leaves distinct, and misses further points near the edges by about 1 meV. The crystal's lattice planes lie up to 22.0 Å apart, so each k-point near a band edge was put on a line of 16 across the zone, at right angles to those planes. As a check, the sums were repeated with lines of half as many, and with a Fourier series that is smoother from one line to the next, each time with other random shifts. That changes the given tables of Seebeck coefficients and conductivities by 5% or less, with a coefficient's size taken as at least 86 μV/K and at most 500. Any that it changes by over 5%, or doesn't give, is null, as is an axis's coefficient wherever its conductivity is. So is any mass or power factor that rests on one, or itself changes by over 10%, or whose best doping isn't settled. The values along an axis are null wherever it conducts under 2% as well as the best, since the fit's errors of a few meV can exceed the bands' own dispersion along it.", "The undoped crystal's own electrons and holes change the coefficient by 10 μV/K or more up to 10¹⁸ per cm³ at 900 K, and the second set's often at heavier doping and lower temperature too. Those values hang on the gap, and on giving electrons and holes the same relaxation time.", "The undoped values hang on the gap, and the coefficient above all on the assumption that electrons and holes have the same relaxation time. At 600 K they hold only for a perfect crystal, since a real one's defects can outnumber so few carriers. At 300 K so few carriers cross the gap that they aren't given.", "The values without an axis are for grains of all orientations side by side. It can conduct under 5% as well along c as it does at best, so the coefficient there is of little use, and a few carriers of the other sign can set it.", "The highest power factor is sought among the dopings of 10¹⁷ to 10²¹ per cm³ that give the coefficient the carriers' own sign, and leave the Fermi level within 0.5 eV of the gap. At 600 and 900 K it is still rising at one of those limits. At 300 and 600 K its coefficient is under 100 μV/K in size, so the carriers' own conduction of heat would leave a poor thermoelectric."]}, "run_times": {"this_property": ["r²SCAN single point, 2 runs (9 atoms): 8 s (49 k-points) and 18 s (225 k-points) on 4 vCPUs (AMD EPYC).", "r²SCAN single point with band energies, 2 runs (9 atoms, 144 k-points): 18 s (bands at 11 k-points) and 36 s (bands at 61 k-points) on 4 vCPUs (AMD EPYC).", "r²SCAN+SOC single point with band energies, 5 runs (9 atoms, 144 k-points): from 14 s (bands at 5 k-points) to 28 s (bands at 82 k-points) on 16 vCPUs (AMD EPYC), summing to 95 s.", "Gaussian-process model of a hybrid's correction to the bands, 3 runs: 1 to 2 s each on 4 vCPUs (Intel Xeon), summing to 5 s.", "HSE06+SOC single point with band energies, 3 runs (9 atoms, 25 k-points, light settings): from 2.6 min (bands at 9 k-points) to 5.8 min (bands at 12 k-points) on 16 vCPUs, summing to 12 min.", "r²SCAN+SOC single point with band energies, 8 runs (9 atoms, 144 k-points): from 46 s (bands at 93 k-points) to 53 s (bands at 94 k-points) on 16 vCPUs (Intel Xeon), summing to 6.5 min.", "BoltzTraP2, band interpolation and Boltzmann transport, 3 runs (9 atoms, 20 bands): from 16 s (428 irreducible k-points) to 72 s (844 irreducible k-points) on 4 vCPUs (AMD EPYC), summing to 2.4 min.", "Together these used 5.7 vCPU-hours."]}}